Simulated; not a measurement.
{"formula": "Cu2GaAlSe4", "space_group": "I-42m", "property": "point defect", "of": {"defect": "Sm on Cu's site"}, "method": {"name": "HSE06 supercell at one k-point, with the atoms held where r²SCAN left them after a search in PBEsol, and corrected for its size, with the 4f electrons of Sm held in the core, as many as Sm³⁺ has", "program": "VASP 6.6.1, with our DFT code for the band gap and the permittivities, our DFT code for the step to the valence-band top, and pydefect 0.10.1 for the correction", "known_error": "This sort of defect wasn't checked systematically, but donors' levels deeper than 0.1 eV were 0.3 eV from measured ones on average, and anion vacancies' 0.5 eV; any level at which the 4f shell of Sm gains or loses an electron is missing, and so is any charge that needs one. Any check of this hybrid's levels against measurement, here or in the notes, used r²SCAN's step from the supercell's highest filled level to the valence-band top. None was repeated with the hybrid's own step, which is used here. That step is calculated in our DFT code, and is taken to be the same in VASP."}, "notes": ["Charges from +2 to 0 were calculated, in a supercell of 48 atoms whose images lie 10.4 Å apart. There, at one mean-value k-point, away from Γ, VASP relaxed eleven defect structures with PBEsol, and then, with r²SCAN, the best at each charge that the defect held. A relaxation stops, often at its first step in the second functional, once it is predicted to gain under 4 meV more in the first or 8 meV in the second, and that gain is counted. One that runs out of steps may have up to 50 meV left. The size correction (after Kumagai and Oba) uses a static permittivity of 9.9 to 10.7 by axis.", "Only the nearest neighbours are listed, so longer bonds may be left out.", "The remaining notes are on the crystal's structure and ground state.", "r²SCAN puts Cu's and Ag's filled d levels too high, so such a compound's gap is typically 0.6 to 1.1 eV too narrow, and can close."], "caution": "Some of these results are doubtful; see the notes after them.", "structure": {"cell": {"a": 5.542, "c": 11.294}, "sites": [["Cu", "4d", 0, 0.5, 0.25], ["Ga", "2a", 0, 0, 0], ["Al", "2b", 0, 0, 0.5], ["Se", "8i", 0.2481, 0.2481, 0.3728]], "relaxed_in": "r²SCAN", "starting_structure": "a calculated one from the Alexandria database"}, "values": {"host_band_gap_eV": 1.37, "stable_charges": [2, 0], "further_charges_may_be_stable": true, "transition_levels": [{"charges": "+2/0", "above_valence_band_eV": 1.03, "below_conduction_band_eV": 0.34}]}, "ground_state": {"method": "r²SCAN", "program": "our DFT code", "energy_above_hull_meV_per_atom": 13, "magnetic_order": "none"}, "notes_on_the_results": {"notes": ["VASP then ran HSE06 on four of the defect's structures and on the perfect cell, with the atoms held. Those are the states that were stable in r²SCAN or might become so, and the hybrid hasn't tested any other charge. The valence-band top is the perfect cell's highest level, moved by HSE06's own step from its k-point to the true top, and the gap of 1.4 eV is HSE06's by our DFT code. The step from the perfect cell's highest filled level to the valence-band top is 0.32 eV, by two HSE06 runs in our DFT code on r²SCAN's structures: the perfect supercell at its one k-point, and the crystal's own cell on a k-mesh. Having only one k-point shifts that level, usually downwards through the exact exchange, and counting the step from it cancels that error.", "As the Fermi level rises through the gap, the defect's charge goes from +2 to 0. (+2/0) lies 1.03 eV above the valence-band top and 0.34 eV below the conduction-band bottom. It takes more than one electron at once (negative U), and there the charge +1 lies 0.19 eV higher. No negative state was found to be stable in the gap.", "Counting from the valence-band top, the study from r²SCAN's energies, in the same gap, has (+2/+1) at 1.09 eV; (+1/0) at 1.12 eV. That study's energy at a charge of +1 isn't plain r²SCAN's, whose self-interaction tends to spread a carrier. The trapped electron's energy is taken from its orbital, as calculated in the same structure without that carrier. Not all of that study's levels are settled.", "At a charge of +2, it has 4 Se at 2.75 Å, where Cu had 4 Se at 2.40 Å. At a charge of 0, it has 5 Se at 2.76 to 2.99 Å and 1 Cu at 3.30 Å, where Cu had 4 Se at 2.40 Å, and lies 0.7 Å off the site, and one Se atom has moved 1.0 Å towards the defect's site.", "The 4f electrons of Sm are held in the core, so any band edge, level or trapping that they would bring is left out. No run was made at a negative charge, since the search stops where PBEsol shows no level of the defect's own for more electrons, so such a state isn't ruled out.", "The remaining notes are on the crystal's structure and ground state.", "Another structure of this formula, one from the Materials Project in space group I-4, lies 12 meV per atom below the crystal."]}, "run_times": {"this_property": ["Our DFT code, r²SCAN single point (8 atoms, 75 k-points): 7 s on 4 vCPUs (AMD EPYC).", "Our DFT code, HSE06 single point with band energies (8 atoms, 5×5×5 k-mesh, bands at 1 k-point): 75 s on 16 vCPUs (AMD EPYC).", "Our DFT code, r²SCAN single point with band energies (8 atoms, 147 k-points, bands at 4 k-points): 8 s on 4 vCPUs (AMD EPYC).", "Our DFT code, r²SCAN DFPT Γ-point phonons, permittivity and Born charges with their ground state (8 atoms, 245 k-points, further k-points of its own for the field's response): 2.5 min on 16 vCPUs (Intel Xeon).", "pydefect, finite-size charge corrections, 18 runs: 2 to 3 s each on 4 vCPUs, summing to 41 s.", "Our DFT code, HSE06 single point of the perfect supercell for the step to the valence-band top (48 atoms, 1 k-point): 23 s on 16 vCPUs (Intel Xeon).", "Our DFT code, HSE06 single point with band edges for the step to the valence-band top (8 atoms, 125 k-points): 22 s on 16 vCPUs (Intel Xeon).", "Its runs, timed or not, include those on the perfect crystal, and the semilocal search for the defect's structures."]}}